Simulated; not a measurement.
{"formula": "Ni3Pt", "space_group": "Pnma", "property": "magnetic moments under pressure", "method": {"name": "r²SCAN, from cells of slightly less and more volume with the shape and atoms relaxed, at 0 K", "program": "dft", "known_error": "In our tests of r²SCAN on three strongly magnetic metals, the net moment's fall with pressure was within 12% of the measured one in two of them, but three times too small in YFe₂, and in 29 crystals whose d ln m/d ln V was 1 or more, another meta-GGA found no magnetic order in half, and typically differed by a factor of two in the rest."}, "notes": ["The values leave out spin–orbit coupling.", "The remaining notes are on the crystal's structure and ground state.", "r²SCAN can give a metal moments that are too large, or that the real one lacks, and can choose the wrong order."], "values": {"log_moment_slope_with_log_volume": 1.0, "hydrostatic_bulk_modulus_GPa": 208}, "structure": {"cell": {"a": 4.487, "b": 8.361, "c": 5.13}, "sites": [["Ni", "4c", 0.0815, 0.25, 0.1245], ["Ni", "8d", 0.2417, 0.5015, 0.871], ["Pt", "4c", 0.0783, 0.25, 0.6118]], "relaxed_in": "r²SCAN", "starting_structure": "a calculated one from the Alexandria database"}, "ground_state": {"method": "r²SCAN", "program": "dft", "energy_above_hull_meV_per_atom": 32, "magnetic_order": "ferromagnetic"}, "notes_on_the_results": {"notes": ["With 2% less and more volume (steps of 0.02 in ln V), and the shape and atoms relaxed, in the same magnetic order, the pressure changes by +4.38 and −3.95 GPa, which is a bulk modulus of 208 GPa. Each 1% of volume changes a by 0.30%, b by 0.38% and c by 0.32%.", "The integral of the spin density's size, which is 0.81 μB per atom, changes by −1.98% when squeezed and by +2.00% when stretched, so d ln m/d ln V is 1.00. The net moment changes by −0.046 and +0.047 μB per formula unit.", "The remaining notes are on the crystal's structure and ground state.", "The crystal lies 32 meV per atom above another structure of this formula, one from the Materials Project in space group Pm-3m."]}, "run_times": {"this_property": ["r²SCAN relaxation in a fixed cell, 8 runs (16 atoms, 448 k-points, spin-polarised): from 47 s (2 steps) to 2.3 min (4 steps) on 16 vCPUs, summing to 12 min."]}}